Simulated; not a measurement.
{"material": "amorphous SiO₂/largely crystalline HfO₂ with an oxide layer of 75% Al and 25% Nb", "family": "dipole layers between amorphous silica and largely crystalline hafnia", "design": {"dopant": "Nb", "codopant": "Al", "share": 75}, "added_cations_1e14_per_cm2": {"Al": 5.44, "Nb": 1.81}, "method": "Learned potentials made this structure. NEP89 quenched the two films, and PET-MAD relaxed them, and then, with every mass set to 25 u, melted the middle of the stack at 5000 K, held it at 3200 K for 4.5 ps, cooled it to 1400 K in 9 ps and then to 100 K, and relaxed it. r²SCAN at 500 eV (PAW, Γ point, dipole correction) then relaxed it for up to 12 steps, towards 0.12 eV/Å. Atoms tagged 0 stayed where the potentials put them, and those tagged 2 moved as one body. The undoped stacks' and crystalline oxides' values were calculated beforehand in the DFT code, with the same PAW files. A threshold shift is the vacuum step of a blank, which is the same stack with a layer of HfO₂, less this stack's.", "check_against_measurements": "This method missed its check: for six elements, differences between mean shifts were 0.32 V off, where 0.25 was allowed and predicting no change gives 0.44. That supports a large change's direction, and not its size. The other quantities are unchecked. Measured with Al alone, in other stacks: +40 mV for each 10¹⁴/cm² (Suarez-Segovia et al., IEEE Electron Device Letters), and +0.12 V for 0.56 nm of its oxide (Zheng et al., IEEE Transactions on Electron Devices, 2022). No measured shift was compared for Nb.", "limits": "There is no silicon channel, gate metal or fixed charge, and the layer was put at the interface by hand. The potentials have no explicit long-range electrostatics. PET-MAD's energies favour large dipoles more than r²SCAN's do, so it probably exaggerates differences between layers. The slab's free faces can set its gap. The melt's height is fixed by an assumed volume for each oxide, which the added thickness mostly repeats.", "note": "This is one small glass. Its step scatters from glass to glass by 0.6 to 1.2 V, depending on the layer, so only the mean of many is a prediction. A state's shares are as the DFT code divides it among the atoms, and another division would give other shares.", "zero_of_the_shifts": "The blank only adds HfO₂ to HfO₂, which should shift nothing, yet its vacuum step lies 0.26 ± 0.05 V from that of the stack with no layer, for an unknown cause. So the zero of these shifts is unsure by about that much, and those from the blank were mostly more negative than the measured ones.", "threshold_shift_of_all_cells_V": {"mean": 0.291, "standard_error": 0.074, "cells": 128, "mean_from_the_stack_with_no_layer": 0.556}, "r2SCAN": {"vacuum_step_hafnia_less_silica_eV": -1.802, "slab_gap_eV": 4.136, "highest_filled_state_shares": {"O": 0.95, "Si": 0.0, "Hf": 0.03, "Nb": 0.0, "Al": 0.02}, "lowest_empty_state_shares": {"O": 0.33, "Si": 0.0, "Hf": 0.07, "Nb": 0.58, "Al": 0.02}, "threshold_shift_V": -0.059, "largest_force_left_eV_per_angstrom": 0.117, "dopants": {"Al": {"effective_coordination_number": 4.42, "oxygen_bond_angstrom": 1.823, "share_of_its_oxygens_on_Si": 0.22, "share_of_its_oxygens_on_Hf": 0.65}, "Nb": {"effective_coordination_number": 3.75, "oxygen_bond_angstrom": 1.857, "share_of_its_oxygens_on_Si": 0.25, "share_of_its_oxygens_on_Hf": 0.25}}, "Si_O_Si_bridges": 44, "oxygens_on_one_Si": 8, "O_O_bonds": 0}, "structure_from_the_learned_potentials": {"cell_angstrom": [10.5, 10.5, 28.0], "elements": "O O O O Si O Si O O O O O Si O O Si Si Si O Si Si O O O Si O Si O O Si O O O Si O O O O O Si Si O O Si O O O O O Si Si O O O O O O Si Si O Si O O O Si Si O O Si O O Si O Hf Hf O O O O O O O O O O O O Hf O O Hf Hf O O O Hf Hf O O Hf O Hf Hf O Hf Hf Hf Hf O O Hf O Hf O O O O O O O O O O Hf O O O O Hf Hf Hf Hf O O O O Hf O Hf O O Hf O O O Nb O O Al Al Nb Al O O Al O O O O Al O O O O Al O", "tags": "0100111100100001010001101111000100100000111011001000101111110001101011012121122222111221122212221112111211211122221211112111212221121222222121111111111111111111111111", "positions_angstrom": [[7.958, 3.794, 7.519], [5.942, 8.406, 9.981], [5.118, 6.359, 5.219], [9.864, 5.05, 5.968], [2.881, 9.688, 9.462], [0.864, 2.842, 9.696], [3.162, 5.238, 10.648], [6.498, 0.27, 12.241], [9.252, 0.925, 7.67], [0.346, 1.408, 5.537], [4.288, 6.379, 10.299], [6.62, 9.999, 7.533], [1.799, 3.466, 8.481], [5.679, 4.941, 7.308], [5.818, 0.955, 5.36], [1.415, 7.737, 11.152], [1.825, 1.175, 6.215], [4.962, 7.452, 14.078], [1.164, 7.209, 6.426], [4.845, 2.131, 5.911], [5.746, 4.946, 5.675], [6.587, 3.499, 9.644], [8.214, 2.05, 11.479], [1.703, 10.051, 6.22], [0.933, 1.384, 10.416], [4.886, 7.966, 12.528], [8.032, 6.175, 11.499], [6.436, 6.295, 11.687], [5.318, 7.782, 7.549], [0.31, 5.913, 7.0], [3.46, 8.271, 5.874], [1.857, 3.067, 14.664], [8.858, 8.914, 8.699], [5.643, 9.071, 8.482], [1.865, 6.175, 11.078], [2.117, 8.838, 8.299], [7.311, 4.863, 5.21], [4.976, 3.59, 5.159], [1.847, 2.175, 7.503], [2.095, 8.552, 6.701], [9.448, 7.53, 9.227], [0.664, 8.285, 12.506], [7.665, 0.258, 9.848], [9.296, 1.217, 6.041], [2.682, 8.701, 10.755], [3.0, 4.202, 9.36], [4.357, 10.012, 8.8], [9.771, 6.56, 8.025], [8.327, 6.735, 10.031], [6.4, 3.652, 7.992], [5.002, 7.804, 5.949], [8.697, 2.614, 5.465], [0.244, 7.886, 10.066], [8.28, 0.032, 5.491], [10.237, 0.403, 9.941], [8.925, 9.83, 12.049], [6.041, 3.225, 12.288], [9.002, 0.003, 8.967], [7.878, 0.444, 11.448], [10.282, 9.364, 17.057], [6.719, 10.214, 5.896], [3.318, 1.574, 5.637], [5.481, 2.404, 7.421], [0.864, 1.567, 12.053], [9.568, 8.541, 12.878], [8.514, 4.124, 6.022], [2.278, 0.624, 9.892], [6.064, 8.851, 5.271], [7.249, 3.344, 11.175], [4.54, 5.772, 14.151], [1.253, 4.799, 7.732], [5.343, 7.336, 11.069], [6.43, 2.436, 21.018], [8.945, 9.479, 18.694], [7.894, 2.434, 22.41], [10.34, 7.77, 19.171], [10.273, 5.986, 17.289], [1.176, 5.937, 21.021], [1.177, 9.441, 21.017], [1.179, 2.44, 21.027], [9.152, 9.45, 20.82], [3.941, 7.69, 22.776], [7.731, 0.561, 18.766], [9.698, 2.995, 16.939], [3.686, 8.075, 14.907], [6.747, 4.182, 22.84], [3.904, 9.451, 20.821], [1.286, 0.495, 17.141], [5.079, 7.698, 19.156], [3.939, 4.188, 22.787], [5.317, 7.685, 21.311], [7.899, 5.934, 22.409], [9.579, 2.885, 14.123], [1.502, 7.689, 22.829], [9.155, 2.438, 20.828], [5.311, 0.687, 21.31], [6.24, 4.296, 17.133], [5.28, 0.108, 14.959], [2.779, 0.688, 15.588], [0.061, 0.69, 21.312], [4.981, 9.42, 17.127], [6.41, 7.733, 17.147], [3.757, 9.388, 18.775], [6.752, 7.685, 22.836], [3.704, 5.898, 18.756], [6.39, 0.647, 17.109], [7.899, 9.438, 22.406], [3.657, 2.371, 18.691], [10.301, 0.771, 18.924], [2.38, 9.2, 17.012], [2.649, 5.937, 22.406], [6.426, 9.436, 21.021], [2.648, 2.438, 22.415], [9.186, 4.189, 22.784], [4.991, 4.164, 19.042], [1.495, 0.687, 22.839], [2.537, 0.578, 18.78], [2.443, 4.289, 18.885], [2.497, 7.581, 18.938], [10.294, 4.123, 19.189], [9.186, 0.686, 22.785], [7.404, 5.981, 17.134], [4.854, 6.289, 17.059], [8.777, 5.98, 18.709], [6.744, 0.687, 22.835], [4.065, 4.106, 16.292], [3.937, 0.69, 22.783], [1.498, 4.191, 22.841], [0.064, 7.69, 21.308], [8.736, 2.475, 18.738], [1.044, 7.631, 17.548], [0.063, 4.186, 21.315], [7.127, 3.837, 15.44], [9.154, 5.94, 20.824], [9.191, 7.691, 22.777], [3.906, 5.935, 20.824], [2.648, 9.442, 22.405], [3.904, 2.442, 20.829], [5.311, 4.183, 21.315], [4.446, 2.748, 14.172], [6.428, 5.933, 21.024], [0.907, 4.225, 17.542], [5.036, 0.649, 19.182], [7.749, 4.291, 18.933], [0.13, 0.666, 15.279], [5.146, 1.078, 13.327], [7.785, 7.788, 18.816], [3.558, 4.397, 11.938], [3.413, 2.479, 15.686], [9.077, 10.036, 15.644], [0.62, 1.962, 13.926], [8.484, 2.756, 15.553], [7.048, 2.487, 17.567], [7.716, 9.368, 16.822], [3.716, 5.746, 15.793], [6.222, 7.659, 15.056], [8.832, 7.113, 12.539], [8.26, 4.579, 11.538], [2.022, 2.486, 17.192], [3.801, 9.7, 15.675], [8.004, 1.021, 15.667], [9.376, 8.868, 14.421], [2.221, 5.987, 16.778], [4.648, 1.857, 16.991], [4.756, 4.165, 13.134], [3.697, 0.499, 12.632]]}, "structure_after_r2SCAN": {"cell_angstrom": [10.5, 10.5, 28.0], "elements": "O O O O Si O Si O O O O O Si O O Si Si Si O Si Si O O O Si O Si O O Si O O O Si O O O O O Si Si O O Si O O O O O Si Si O O O O O O Si Si O Si O O O Si Si O O Si O O Si O Hf Hf O O O O O O O O O O O O Hf O O Hf Hf O O O Hf Hf O O Hf O Hf Hf O Hf Hf Hf Hf O O Hf O Hf O O O O O O O O O O Hf O O O O Hf Hf Hf Hf O O O O Hf O Hf O O Hf O O O Nb O O Al Al Nb Al O O Al O O O O Al O O O O Al O", "tags": "0100111100100001010001101111000100100000111011001000101111110001101011012121122222111221122212221112111211211122221211112111212221121222222121111111111111111111111111", "positions_angstrom": [[7.958, 3.794, 7.519], [6.028, 8.418, 9.938], [5.118, 6.359, 5.219], [9.864, 5.05, 5.968], [2.874, 9.705, 9.452], [0.859, 2.873, 9.697], [3.214, 5.286, 10.508], [6.596, 0.282, 12.251], [9.252, 0.925, 7.67], [0.346, 1.408, 5.537], [4.297, 6.443, 10.086], [6.62, 9.999, 7.533], [1.799, 3.466, 8.481], [5.679, 4.941, 7.308], [5.818, 0.955, 5.36], [1.407, 7.724, 11.129], [1.825, 1.175, 6.215], [4.826, 7.577, 13.864], [1.164, 7.209, 6.426], [4.845, 2.131, 5.911], [5.746, 4.946, 5.675], [6.593, 3.494, 9.629], [8.287, 2.039, 11.397], [1.703, 10.051, 6.22], [0.941, 1.393, 10.371], [4.832, 8.02, 12.309], [7.992, 6.15, 11.448], [6.382, 6.244, 11.614], [5.318, 7.782, 7.549], [0.31, 5.913, 7.0], [3.46, 8.271, 5.874], [1.668, 3.362, 14.573], [8.858, 8.914, 8.699], [5.643, 9.071, 8.482], [1.912, 6.181, 10.998], [2.117, 8.838, 8.299], [7.311, 4.863, 5.21], [4.976, 3.59, 5.159], [1.847, 2.175, 7.503], [2.095, 8.552, 6.701], [9.422, 7.522, 9.219], [0.654, 8.198, 12.513], [7.656, 0.27, 9.804], [9.296, 1.217, 6.041], [2.622, 8.747, 10.753], [3.039, 4.195, 9.282], [4.357, 10.012, 8.8], [9.771, 6.56, 8.025], [8.277, 6.717, 9.984], [6.4, 3.652, 7.992], [5.002, 7.804, 5.949], [8.697, 2.614, 5.465], [0.202, 7.862, 10.085], [8.28, 0.032, 5.491], [10.242, 0.412, 9.918], [8.971, 9.784, 11.92], [6.093, 3.18, 12.227], [9.005, 0.0, 8.952], [7.928, 0.434, 11.395], [10.101, 9.456, 16.783], [6.719, 10.214, 5.896], [3.318, 1.574, 5.637], [5.481, 2.404, 7.421], [0.906, 1.554, 12.008], [9.548, 8.504, 12.794], [8.514, 4.124, 6.022], [2.27, 0.657, 9.803], [6.064, 8.851, 5.271], [7.305, 3.314, 11.116], [4.459, 5.881, 13.952], [1.253, 4.799, 7.732], [5.353, 7.324, 10.933], [6.343, 2.55, 20.64], [8.775, 9.577, 18.372], [7.807, 2.548, 22.033], [10.227, 7.844, 18.807], [10.128, 6.108, 16.897], [1.09, 6.05, 20.643], [1.09, 9.555, 20.64], [1.092, 2.553, 20.65], [9.065, 9.563, 20.442], [3.854, 7.804, 22.399], [7.638, 0.711, 18.431], [9.488, 3.14, 16.582], [3.521, 8.244, 14.577], [6.66, 4.296, 22.462], [3.817, 9.564, 20.443], [1.069, 0.61, 16.935], [4.966, 7.82, 18.787], [3.852, 4.302, 22.41], [5.23, 7.798, 20.933], [7.812, 6.047, 22.032], [9.506, 2.912, 13.839], [1.415, 7.803, 22.452], [9.068, 2.551, 20.45], [5.224, 0.8, 20.932], [6.122, 4.454, 16.816], [5.075, 0.249, 14.694], [2.488, 0.878, 15.11], [-0.026, 0.803, 20.935], [4.781, 9.517, 16.773], [6.239, 7.858, 16.874], [3.6, 9.492, 18.411], [6.665, 7.798, 22.458], [3.552, 5.992, 18.409], [6.171, 0.762, 16.817], [7.812, 9.552, 22.029], [3.482, 2.509, 18.341], [10.204, 0.888, 18.581], [2.201, 9.379, 16.652], [2.562, 6.05, 22.029], [6.339, 9.55, 20.643], [2.561, 2.552, 22.037], [9.1, 4.302, 22.406], [4.857, 4.281, 18.7], [1.408, 0.8, 22.461], [2.424, 0.679, 18.504], [2.278, 4.426, 18.511], [2.371, 7.694, 18.53], [10.16, 4.248, 18.795], [9.099, 0.8, 22.407], [7.28, 6.125, 16.792], [4.708, 6.374, 16.729], [8.672, 6.098, 18.341], [6.657, 0.8, 22.458], [3.924, 4.164, 16.082], [3.85, 0.803, 22.406], [1.411, 4.304, 22.464], [-0.023, 7.803, 20.93], [8.566, 2.62, 18.38], [0.891, 7.744, 17.155], [-0.024, 4.3, 20.938], [6.942, 3.952, 15.079], [9.067, 6.053, 20.446], [9.104, 7.804, 22.399], [3.819, 6.048, 20.446], [2.561, 9.555, 22.027], [3.817, 2.555, 20.451], [5.224, 4.297, 20.937], [4.312, 2.848, 13.929], [6.341, 6.046, 20.647], [0.758, 4.337, 17.115], [4.964, 0.741, 18.806], [7.595, 4.427, 18.58], [-0.102, 0.792, 15.126], [5.135, 1.216, 13.06], [7.655, 7.887, 18.517], [3.716, 4.473, 11.761], [3.245, 2.586, 15.368], [8.878, 10.164, 15.381], [0.596, 2.048, 13.827], [8.305, 2.852, 15.183], [6.826, 2.612, 17.244], [7.524, 9.501, 16.545], [3.559, 5.768, 15.499], [6.09, 7.809, 14.812], [8.788, 7.086, 12.484], [8.273, 4.568, 11.502], [1.822, 2.552, 16.959], [3.568, 9.883, 15.311], [7.795, 1.136, 15.331], [9.282, 8.886, 14.308], [2.061, 6.084, 16.394], [4.385, 1.864, 16.659], [4.845, 4.256, 13.006], [3.797, 0.647, 12.171]]}, "run_times": ["melt and quench of 2 cells with the learned potential PET-MAD, 64 runs (166 atoms): 2,433 to 7,485 s each on 4 vCPUs (AMD EPYC, Intel Xeon).", "r²SCAN relaxation, 128 runs (166 atoms): 93 to 1,123 s each on 16 vCPUs (AMD EPYC, Intel Xeon).", "HSE06 single point, 4 runs (166 atoms): 483 to 681 s each on 16 vCPUs (AMD EPYC)."]}